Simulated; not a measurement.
{"formula": "RbPtGe2", "space_group": "Cmcm", "property": "optical response and colour of a metal", "method": {"name": "r²SCAN", "program": "dft", "known_error": "In our tests on 21 metals, its reflectance near 633 nm missed the measured one by 4 percentage points in the median, but by 19 to 28 in copper, TiN and AuAl₂, and in an earlier test by 38 in VN."}, "notes": ["The spectrum is that of independent particles, without local fields or spin–orbit coupling. The free electrons' damping isn't calculated, but taken as 0.1 eV. The transitions between bands are smeared by 0.1 eV, and their lifetimes, which would smooth peaks and dips, are left out.", "A reflectance is a flat surface's at normal incidence, and the colour is that of its mirror reflection in daylight. They and ε are means over polarisations. The film is free-standing and has that mean ε, and the sunlight is AM1.5G. The sphere is far smaller than the wavelength, and a value for a range is a mean over photon energy. The dip is the lowest clear local minimum from 390 to 750 nm, and its place is only rough.", "The lowest plasmon is taken as the first energy at which ε₁ rises through zero with an ε₂ under 2, or under 5 if that zero is sharp. The strongest peak of energy loss can lie far higher. Over 8 eV ε₁ often grazes zero, so the plasmon can be many eV wide, and another zero could have counted. Its energy hasn't been tested against measurement."], "values": {"unscreened_plasma_energy_of_free_electrons_eV": 3.78, "least_unscreened_plasma_energy_over_polarisations_eV": 1.97, "polarisation_of_plasmon_and_onset": "along a", "lowest_plasmon_eV": 11.9, "interband_onset_eV": null, "reflectance_percent": {"450 nm": 37, "550 nm": 46, "633 nm": 43, "650 nm": 43}, "permittivity_at_633_nm": {"ε1": 2.0, "ε2": 11}, "dip_in_reflectance": {"wavelength_nm": 620, "reflectance_percent": 43}, "interband_ε2": {"0.5 eV": 28, "0.75 eV": 23, "1 eV": 15, "1.25 eV": 14, "1.5 eV": 14, "2 eV": 11, "3 eV": 6.0, "5 eV": 5.0}, "colour_CIELAB": {"L*": 73, "a*": -5, "b*": 8, "C*": 10}, "sunlight_absorbed_by_an_opaque_piece_percent": 53, "daylight_through_a_10_nm_film_percent": 38, "width_of_hyperbolic_range_eV": 0.0, "absorption_of_a_small_sphere_in_water_um2_per_um3": {"400 to 700 nm": 22, "700 to 1350 nm": 6.2}, "mean_interband_ε2_from_800_to_2500_nm": 18}, "structure": {"cell": {"a": 4.091, "b": 13.368, "c": 7.28}, "sites": [["Rb", "4c", 0, 0.0417, 0.25], ["Pt", "4c", 0, 0.7749, 0.25], ["Ge", "8f", 0, 0.3204, 0.0529]], "relaxed_in": "r²SCAN", "starting_structure": "a calculated one from the Alexandria database"}, "ground_state": {"method": "r²SCAN", "program": "dft", "energy_above_hull_meV_per_atom": 16, "magnetic_order": "none"}, "notes_on_the_results": {"notes": ["The free electrons' plasma energy is 3.78 eV (4.8 along a, 2.0 along b and 3.9 along c). The plasmon is given for light polarised along a, where the crystal conducts best. That polarisation's ε₁ first rises through zero at 2.96 eV, but with an ε₂ of 5.5 that is too damped to count as a plasmon. The lowest zero that is sharp, or has little loss, is the plasmon at 11.90 eV.", "Up to 8 eV, the mean ε₂ of the transitions between bands has local peaks of 8.5 at 4.0 eV and 5.6 at 7.2 eV. For light polarised along a, the ε₂ of the transitions between bands is already over 1 at 0.3 eV, the lowest energy that is looked at, so no onset is given. A clear window, in which it stays under 1 just above the plasmon, is looked for only where the plasmon lies under 5 eV.", "At 633 nm, by axis, ε is −1.5 + 11i along a, 8.6 + 6.5i along b and −1.3 + 16i along c. Depending on the polarisation, it reflects 46% along a, 31% along b and 51% along c, a contrast of 20 points.", "The absorption of a small sphere of it in water has no strong, clear peak between 0.5 and 5 eV, but rises to 77 μm² per μm³ by 5 eV. The sphere's plasmon needs ε₁ near −3.5 and a small ε₂.", "From 0.76 eV to 5.98 eV, ε₁ is negative for one polarisation and positive for another, and that is the widest of several such stretches. But to count as hyperbolic it has to be larger in size than ε₂ in both, and no such range is 0.05 eV wide. Within that stretch it comes nearest at 0.96 eV, where ε is −23 + 27i along a, 3.4 + 2.6i along b and −6.6 + 23i along c."]}, "run_times": {"this_property": ["r²SCAN single point with independent-particle optics (8 atoms, 288 k-points, 144-point k-mesh for the optics, 123 bands, k·p interpolation between the k-points): 2.3 min on 4 vCPUs (Intel Xeon)."]}}